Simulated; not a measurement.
{"formula": "TlC4O2F2", "space_group": "P-1", "property": "Seebeck coefficient against doping and temperature", "of": {"carriers": "holes"}, "method": {"name": "Boltzmann equation at a constant relaxation time, on HSE06's bands with spin–orbit coupling, as our own script fitted them to its levels and r²SCAN's", "program": "The DFT code and BoltzTraP2 26.3.1", "known_error": "In our only tests with gaps over 1 eV in r²SCAN, on three oxides and TiCoSb, whose gaps reach 2.2 eV, it fell short of all 14 measured coefficients, typically by a third."}, "notes": ["BoltzTraP2 interpolated the bands from 415 k-points that symmetry leaves distinct, and misses further points near the edges by about 2 meV.", "Each mass is that of one parabolic band with as many holes and the same conductivity or Seebeck coefficient.", "The values without an axis are for grains of all orientations side by side. In so low a symmetry the axes are the conductivity's principal ones, which are found anew at each doping and temperature.", "While one sign of carrier conducts, the coefficient depends on how the relaxation time changes with energy, and not on its length. The second set of values has scattering in proportion to the density of states, which in doped crystals missed measurements by more, nearly always falling short, and sometimes had the wrong sign.", "Doping only moves the Fermi level in the static crystal's bands, which is crude at 10²¹ per cm³. Phonon drag and polarons are left out, and whether the crystal can be so doped or so heated isn't calculated.", "The remaining notes are on the crystal's structure and ground state.", "The gap in r²SCAN is typically 20 to 30% too narrow, by our tests."], "caution": "Some of these results are doubtful; see the notes after them.", "values": {"net_doping_per_cm3": [1e+18, 1e+19, 1e+20, 1e+21], "seebeck_coefficient_microvolt_per_K": {"300 K": [760, 562, 364, 172], "600 K": [811, 613, 414, 215], "900 K": [838, 640, 441, 242]}, "seebeck_coefficient_with_scattering_by_density_of_states_microvolt_per_K": {"300 K": [697, 499, 304, 137], "600 K": [792, 594, 396, 204], "900 K": [836, 637, 439, 243]}, "seebeck_coefficient_by_axis_microvolt_per_K": {"best conducting": {"300 K": [748, 549, 352, 161], "600 K": [804, 606, 408, 209], "900 K": [833, 635, 436, 237]}, "second": {"300 K": [785, 587, 388, 190], "600 K": [821, 622, 424, 222], "900 K": [842, 643, 445, 244]}, "third": {"300 K": [787, 588, 390, 193], "600 K": [827, 628, 430, 230], "900 K": [852, 654, 455, 256]}}, "conductivity_over_relaxation_time_1e18_per_ohm_m_s": {"300 K": [0.0066, 0.066, 0.66, 6.1], "600 K": [0.0049, 0.049, 0.48, 4.6], "900 K": [0.0039, 0.039, 0.38, 3.7]}, "conductivity_over_relaxation_time_by_axis_1e18_per_ohm_m_s": {"best conducting": {"300 K": [0.013, 0.13, 1.3, 12], "600 K": [0.0092, 0.091, 0.91, 8.4], "900 K": [0.0071, 0.071, 0.7, 6.6]}, "second": {"300 K": [0.0038, 0.038, 0.38, 3.9], "600 K": [0.0032, 0.032, 0.32, 3.1], "900 K": [0.0026, 0.026, 0.26, 2.5]}, "third": {"300 K": [0.0026, 0.026, 0.26, 2.6], "600 K": [0.0022, 0.022, 0.22, 2.2], "900 K": [0.0019, 0.019, 0.19, 1.8]}}, "fermi_level_below_the_valence_band_top_eV": {"300 K": [-0.17, -0.11, -0.04, 0.02], "600 K": [-0.39, -0.27, -0.15, -0.02], "900 K": [-0.62, -0.45, -0.27, -0.08]}, "conductivity_mass_in_electron_masses": {"300 K": [4.2, 4.3, 4.3, 4.6], "600 K": [5.8, 5.8, 5.8, 6.2], "900 K": [7.3, 7.3, 7.3, 7.7]}, "seebeck_mass_in_electron_masses": {"300 K": [7.9, 7.9, 7.9, 7.5], "600 K": [5.9, 5.9, 5.8, 5.5], "900 K": [4.8, 4.8, 4.8, 4.6]}, "highest_power_factor_over_relaxation_time_1e10_W_per_m_K2_s": {"300 K": 18, "600 K": 21, "900 K": 21}, "doping_at_that_power_factor_per_cm3": {"300 K": 9e+20, "600 K": 1e+21, "900 K": 1e+21}, "seebeck_coefficient_at_that_power_factor_microvolt_per_K": {"300 K": 178, "600 K": 215, "900 K": 242}, "gap_of_these_bands_eV": 3.97}, "structure": {"cell": {"a": 3.692, "b": 6.804, "c": 10.156, "alpha": 106.77, "beta": 93.74, "gamma": 92.96}, "sites": [["Tl", "2i", 0.1755, 0.2871, 0.0914], ["C", "2i", 0.3844, 0.8856, 0.5819], ["C", "2i", 0.4, 0.7943, 0.4417], ["C", "2i", 0.4643, 0.1912, 0.7979], ["C", "2i", 0.484, 0.0934, 0.6446], ["O", "2i", 0.3353, 0.3637, 0.8352], ["O", "2i", 0.4247, 0.9088, 0.1226], ["F", "2i", 0.2568, 0.7672, 0.656], ["F", "2i", 0.288, 0.5954, 0.3912]], "relaxed_in": "r²SCAN", "starting_structure": "a measured one from the Crystallography Open Database"}, "ground_state": {"method": "r²SCAN", "program": "dft", "energy_above_hull_meV_per_atom": 264, "magnetic_order": "none"}, "notes_on_the_results": {"notes": ["The bands are r²SCAN's, corrected by a fit to HSE06's own levels at 56 k-points. Near the edges the fit misses a point that is left out of it by about 15 meV, on average.", "The bands have a gap of 3.97 eV, against a gap of 3.10 eV in r²SCAN with spin–orbit coupling.", "Within 0.3 eV of their top, the valence bands have maxima at the zone-boundary point k = (0, 0.5, −0.5) (one valley), at the zone-boundary point k = (0.5, −0.5, 0.5) (one valley, 0.03 eV lower) and at the zone-boundary point k = (0, 0.5, 0) (one valley, 0.07 eV lower). Here k is in the reciprocal axes of the conventional cell. Near the valence band's top the fit misses one of HSE06's own levels by 69 meV, so a valley there may be only the fit's, and the holes' masses and coefficients may be well off. Valleys with a barrier of under 15 meV between them count as one.", "The highest power factor is sought among the dopings of 10¹⁷ to 10²¹ per cm³ that give the coefficient the carriers' own sign, and leave the Fermi level within 0.5 eV of the gap. At 600 and 900 K it is still rising at one of those limits."]}, "run_times": {"this_property": ["r²SCAN+SOC single point with band energies, 7 runs (18 atoms, 36 k-points): from 15 s (bands at 14 k-points) to 54 s (bands at 97 k-points) on 16 vCPUs, summing to 4.2 min.", "Gaussian-process model of a hybrid's correction to the bands, 4 runs: 2 to 4 s each on 4 vCPUs (Intel Xeon), summing to 12 s.", "HSE06+SOC single point with band energies, 3 runs (18 atoms, 24 k-points, light settings): from 2.7 min to 3.4 min (both of those: bands at 12 k-points) on 16 vCPUs (Intel Xeon), summing to 8.8 min.", "BoltzTraP2, band interpolation and Boltzmann transport (18 atoms, 9 bands, 415 irreducible k-points): 9 s on 4 vCPUs (Intel Xeon).", "BoltzTraP2, band interpolation and search for valleys (18 atoms, 9 bands, 415 irreducible k-points): 6 s on 4 vCPUs (Intel Xeon).", "Together these used 3.5 vCPU-hours."]}}